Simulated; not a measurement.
{"formula": "NaLi3(NO3)4", "space_group": "R32", "property": "electric field gradients and quadrupole couplings", "method": {"name": "r²SCAN", "program": "dft", "known_error": "In our tests on 74 crystals, 83 quadrupole couplings of various elements lay typically 10% from the measured ones, and within 25% four times in five, though small ones can be far off."}, "notes": ["The gradients are for atoms at rest. Vzz is the tensor's principal value of largest size. A coupling is the size of eQVzz/h, for the isotope's tabulated quadrupole moment Q (Stone, IAEA, INDC(NDS)-0833, 2021). A site's number counts its element's sites in the structure's order.", "The remaining notes are on the crystal's structure and ground state.", "The gap in r²SCAN is typically 20 to 30% too narrow, by our tests."], "caution": "Some of these results are doubtful; see the notes after them.", "values": {"sites": {"Na": {"Vzz_1e21_V_per_m2": -0.57, "asymmetry": 0.0, "Vzz_axis": "along c", "isotope": "23Na", "quadrupole_coupling_size_MHz": 1.44, "highest_NQR_line_MHz": 0.722}, "Li": {"Vzz_1e21_V_per_m2": -0.019, "asymmetry": 0.9, "isotope": "7Li", "quadrupole_coupling_size_MHz": 0.018, "highest_NQR_line_MHz": 0.01}, "N1": {"Vzz_1e21_V_per_m2": -0.38, "asymmetry": 0.0, "isotope": "14N", "quadrupole_coupling_size_MHz": 0.188, "highest_NQR_line_MHz": 0.141}, "N2": {"Vzz_1e21_V_per_m2": -0.38, "asymmetry": 0.29, "isotope": "14N", "quadrupole_coupling_size_MHz": 0.187, "highest_NQR_line_MHz": 0.154}, "O1": {"Vzz_1e21_V_per_m2": 21.6, "asymmetry": 0.85, "isotope": "17O", "quadrupole_coupling_size_MHz": 13.4, "highest_NQR_line_MHz": 3.62}, "O2": {"Vzz_1e21_V_per_m2": 21.8, "asymmetry": 0.87, "isotope": "17O", "quadrupole_coupling_size_MHz": 13.5, "highest_NQR_line_MHz": 3.64}, "O3": {"Vzz_1e21_V_per_m2": 21.8, "asymmetry": 0.84, "isotope": "17O", "quadrupole_coupling_size_MHz": 13.5, "highest_NQR_line_MHz": 3.67}}}, "structure": {"cell": {"a": 9.586, "c": 7.762}, "sites": [["Na", "3a", 0, 0, 0], ["Li", "9d", 0.5341, 0, 0], ["N", "3b", 0, 0, 0.5], ["N", "9e", 0.4621, 0, 0.5], ["O", "9e", 0.5925, 0, 0.5], ["O", "9e", 0.8696, 0, 0.5], ["O", "18f", -0.0007, 0.2034, 0.8175]], "relaxed_in": "r²SCAN", "starting_structure": "a calculated one from the Alexandria database"}, "ground_state": {"method": "r²SCAN", "program": "dft", "energy_above_hull_meV_per_atom": 12, "magnetic_order": "none"}, "notes_on_the_results": {"notes": ["Where the asymmetry is near 1, Vzz's sign and axis say little."]}, "run_times": {"this_property": ["r²SCAN single point with electric field gradients (20 atoms, 176 k-points): 22 s on 4 vCPUs (Intel Xeon)."]}}